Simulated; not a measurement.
{"formula": "LaYCo2O6", "space_group": "Pmc2_1", "property": "band gap under pressure", "method": {"name": "r²SCAN+U (U = 2.3 eV on Co), from cells of slightly less and more volume with the shape and atoms relaxed, at 0 K", "program": "dft", "known_error": "In our tests of r²SCAN on nine mostly stiff crystals without moments, the gap's dE/d ln V was on average 1.0 eV from the measured one and its dE/dP 7 meV per GPa, though a soft crystal's error per GPa can be many times that."}, "notes": ["The remaining notes are on the crystal's structure and ground state.", "In a compound of low-spin Fe, Co or Ni without moments, the gap in r²SCAN+U can be too wide as well as too narrow."], "caution": "Some of these results are doubtful; see the notes after them.", "values": {"gap_slope_with_pressure_meV_per_GPa": 1.7, "gap_slope_with_log_volume_eV": -0.35, "least_direct_gap_slope_with_log_volume_eV": -0.25, "hydrostatic_bulk_modulus_GPa": 203}, "structure": {"cell": {"a": 7.542, "b": 5.286, "c": 5.366}, "sites": [["La", "2a", 0, 0.2429, 0], ["Y", "2b", 0.5, 0.2622, 0.0927], ["Co", "4c", 0.2578, 0.2476, 0.5378], ["O", "2a", 0, 0.3101, 0.5401], ["O", "2b", 0.5, 0.1598, 0.5126], ["O", "4c", 0.2227, 0.0449, 0.2428], ["O", "4c", 0.3026, 0.4593, 0.8261]], "relaxed_in": "r²SCAN+U (U = 2.3 eV on Co)", "starting_structure": "a guess, made by putting other elements into another crystal's structure, and relaxing or resizing it with learned potentials"}, "ground_state": {"method": "r²SCAN+U", "program": "dft", "energy_above_hull_meV_per_atom": 27, "band_gap_eV": 1.77, "magnetic_order": "none"}, "notes_on_the_results": {"notes": ["With 2% less and more volume (steps of 0.02 in ln V), and the shape and atoms relaxed, the pressure changes by +4.24 and −3.89 GPa, which is a bulk modulus of 203 GPa. Each 1% of volume changes a by 0.31%, b by 0.26% and c by 0.42%.", "The r²SCAN+U gap changes by +3 meV when squeezed and by −11 meV when stretched, so dE/d ln V is −0.35 eV and dE/dP is 1.7 meV per GPa. The two sides differ, so that slope is rough.", "The least direct gap changes by +3 meV when squeezed and by −7 meV when stretched, so its dE/d ln V is −0.25 eV and its dE/dP is 1.2 meV per GPa. The two sides differ, so that slope is rough.", "A slope of under 1 eV in the volume is within the method's error, so even its sign is unsure.", "The remaining notes are on the crystal's structure and ground state.", "Another structure of this formula, one built by analogy with a form of LaNdCo₂O₆, in space group Pmc2_1, which starts out like the crystal and relaxes to a lower minimum, lies 8 meV per atom below the crystal."]}, "run_times": {"this_property": ["r²SCAN+U relaxation in a fixed cell, 6 runs (20 atoms, 200 k-points): from 23 s (2 steps) to 49 s (4 steps) on 16 vCPUs, summing to 3.3 min.", "r²SCAN+U single point with band energies, 3 runs (20 atoms, 200 k-points): from 12 s (bands at 42 k-points) to 18 s (bands at 43 k-points) on 16 vCPUs, summing to 46 s.", "Together these used 66 vCPU-minutes."]}}